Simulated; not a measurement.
{"film": "amorphous In–Al oxide (In:Al = 2:1)", "defect": "an oxygen vacancy", "series": "Oxygen vacancies in amorphous In–Al oxide (In:Al = 2:1), from site to site", "method": "Plane-wave PAW DFT in our DFT code, at the one k-point (¼, ¼, ¼) and at the film's own fixed lattice. r²SCAN found the structures, with the middle of a smooth cutoff at 330 eV in the searches and then at 540 eV. HSE06, DD-PBE0 and HISS are single points at those structures, at 510 eV. DD-PBE0 has 1/ε∞ = 0.284 of exact exchange, by the film's calculated ε∞, and HISS is a double range-separated hybrid. An even number of electrons was relaxed without spin, and then tested for a lower magnetic state in r²SCAN, but in the hybrids only at saddles with a narrow gap. \"HSE06, relaxed\" is no single point, but has each structure converged again in HSE06. At each charge DFT relaxed starting structures about the site, and for a full shell that stayed there a learned potential proposed more. The lowest form at the site was taken, which needn't be the lowest in the cell. Where hops were searched, it then settled, step by step, into any lower minimum that it reaches with its electrons kept, either over less than 0.2 eV or, if that minimum is no hop away, by a way no higher than its lowest hop. Values are for the settled form unless they say otherwise. A vacancy lies at that O site of the perfect film which is left over when all O are matched to those by the least movement, so it can move while trapped electrons stay on some of the same metals. An ionised one often settles at another site, and its main level then includes that move. Annealing, which wasn't done, would let an ionised one find lower sites and the glass close up further about it, and so raise its levels. Where no other start held two electrons, some moved metals or an O by 1 to 3 Å to make room for them, and how fast such a form arises is unknown. A formation energy has the Fermi level at the conduction edge, counts O from ½O₂ and H from ½H₂ at rest, and has Kumagai and Oba's correction for a charge's images. A level (q/q′) is the Fermi level at which those charges tie. Levels are counted from the same method's conduction edge in the perfect cell, with its atoms at rest, so a negative one is in the gap and a positive one in the band. That edge is at Γ, from a 2×2×2 mesh. Electrons that spread over more than a quarter of the atoms are the band's, and give no value. Atoms' shares and charges, lengths and harmonic wavenumbers are r²SCAN's. A free energy adds the ideal gas and three modes for each atom that comes or goes, and no other change in the film's vibrations or edges. To see whether the glass itself had relaxed, each full shell's form was undone, with any missing O put back in the best of up to 25 holes. A form one hop away wasn't, and may include such a gain. It's the end of one of the lowest few hops, and others may end lower. A metal counts as bonded to O and to H within 2.65 and 2.45 Å for In and 2.35 and 2.2 Å for Al. A bond to O is broken or made if it passes that by 0.15 Å on both sides. Coordinates are in Å from the O, the vacant site, the H or the middle of two H.", "film's_making": "The film is modelled by 6 cubic and periodic cells of 150 atoms, with no surface and no hydrogen of their own. They're fully oxidised (In at +3, Al at +3), so no cation dopes them, and they have no carriers. A learned potential cooled each from a melt, at 30 K/ps from 1,900 to 700 K, at no pressure. Its cations began mixed at random, and cells so small can't show whether they would separate. r²SCAN relaxed the cells to zero pressure, though a cube keeps a shear stress, mostly of 1 to 2 GPa, and aged them: it put a vacancy (neutral, and +2) or a proton at each O, or a hydride beside each metal atom, relaxed, undid that and relaxed again, and kept forms that were over 0.04 eV lower with no O–O or metal–metal bond. A wider search can still find lower ones. A sputtered or ALD film isn't made so, and its structure may differ.", "known_errors": "A random sample of defects was repeated, across some tens of amorphous oxides of In or Sn with various other cations. At the same structures, 34 r²SCAN levels differed in VASP by 0.03 eV, and 70 formation energies by 0.05 (root mean squares; 2 and 4% of the gap). From each method's conduction edge, 136 levels lay on average 0.53 eV higher in r²SCAN than in the RPA with G₀W₀'s edge, and 0.38 higher in HSE06 (20 and 14% of G₀W₀'s gap). DD-PBE0's and HISS's differed from the RPA's by 2 and 4% of it (root mean squares), though their gaps are 19 and 23% wider. None of those was a one-electron level, or that of a hydroxyl's own search. The following tests are of the same methods in amorphous In–Ga–Zn oxides, and not in this film. At 34 sites r²SCAN's search was repeated with twice the effort and another seed. Of their 60 forms, 49 kept their energy within 0.05 eV. Seven came out lower, by up to 0.4 eV (about 30% of r²SCAN's gap), and four higher, by up to 0.75. Forms in five compositions were relaxed again in cells eight times as large, in r²SCAN at the lower cutoff and with no new search. Some bare vacancies then gave their electrons to the band, and fell by 0.4 to 1.5 eV (30% of r²SCAN's gap or more), so the small cell can hold forms that a film wouldn't. They were all three neutral ones whose filled level lay within 0.3 eV of the conduction edge, three of 13 from there to 0.7, and seven of nine at +1 within 0.6, but none of 13 deeper forms. With electrons kept at the defect, 39 levels moved by 0.05 eV (root mean square; 4% of that gap), and 81 formation energies by 0.06, but 20 others, in which more than five atoms move over 0.5 Å, by 0.18 (15%). Where the ionised vacancy barely stays at its site, how far it settles depends on the search. ", "lab_check": "Nothing that this method gives for defects in this film has been checked against measurements. Against six measured amorphous oxides with Sn or Mg, HSE06's gaps were on average 31% too narrow, and HISS's and DD-PBE0's 12 and 15% off (root mean squares). What follows is of the same method in oxides of In, Ga and Zn alone. We found no measured thermodynamic level or formation energy of this defect in an amorphous film, so those and their trends with composition are unchecked. In crystalline ZnO, each method makes the vacancy deep, with no stable +1 charge, as is observed. Its filled level's depth there was 32% (1.0 eV) less than its absorption peak's energy in HSE06, which misses our bar of 0.8 eV, and 9 to 11% less in DD-PBE0 and HISS. With no bar set, 53 neutral vacancies' filled levels in amorphous InGaZnO₄ were compared with the mean optical depths of states in two sorts of transistor, which were put down to vacancies only by comparison with DFT. On average HSE06's were 17 and 31% too shallow, DD-PBE0's 36 and 13% too deep, and HISS's within 15%. HSE06's gap of amorphous InGaZnO₄ is 21% under measured ones, and DD-PBE0's and HISS's are 8 to 9% over.", "cell": {"atoms": "In40 Al20 O90", "side_Å": 12.43, "film's_density_g/cm³": 5.73}, "site": "cell 5, site 149 (In2Al), an O that was chosen at random, apart from its cell's others, but its defect then led to a lower form of the cell, in which it needn't be a typical one", "that_O_in_the_perfect_film": {"its_metals_(and_how_many_O_each_has)": "Al at 1.74 Å (4 O), In at 2.07 Å (6 O), In at 2.12 Å (6 O)", "Bader_charge_e": -1.46, "electron's_potential_energy_over_the_mean_at_O_eV": -0.03, "atoms_within_3.5_Å_xyz": "O 0.00 0.00 0.00; Al -1.72 -0.25 -0.10; In 0.68 1.15 1.58; In 1.74 -0.47 -1.11; O 2.26 1.66 -0.12; O -2.49 1.19 0.66; O -2.12 -1.71 0.83; O 0.46 -1.09 2.70; O -2.36 -0.68 -1.67; O 2.04 -2.20 0.42; O 0.76 -2.11 -2.14; O 1.38 0.84 -2.69; O -0.80 2.78 -1.50; In 1.22 2.73 -1.69"}, "cell's_gap_eV": {"r²SCAN": 1.64, "HSE06": 2.65, "DD-PBE0": 3.69, "HISS": 3.61, "HSE06, relaxed": 2.71}, "calculated_static_permittivity_in_the_correction": 13.7, "charges": [{"charge": "+2", "starting_structures": "29, of which 4 went to another place or bonding", "film's_change": {"furthest_move": "O by 1.61 Å", "move_over_0.5_Å": "3 O", "bonds_broken": "3 In–O and 1 Al–O", "bonds_made": "1 Al–O"}, "atoms_within_3.5_Å_xyz": "O -0.15 -1.29 -1.09; Al -1.70 -0.61 -0.33; O 1.58 1.41 -0.16; In 1.83 -0.42 -1.07; In 0.67 1.22 1.71; O 0.40 -1.00 2.18; O -2.25 0.90 0.52; O -2.13 -1.91 0.79; O 2.13 -2.18 0.28; O 1.44 0.74 -2.75; O -0.92 2.66 -1.56; O -2.77 -0.91 -1.68; Al 1.83 -2.01 2.11", "formation_energy_eV": {"r²SCAN": 4.35, "HSE06": 4.3, "DD-PBE0": 5.19, "HISS": 5.21, "HSE06, relaxed": 4.35}, "of_which_the_images'_correction_in_r²SCAN_eV": 0.34, "a_lower_form_one_hop_away": {"hop": "the vacancy moves", "barrier_in_r²SCAN_eV": 0.34, "formation_energy_eV": {"r²SCAN": 2.82, "HSE06": 2.75, "DD-PBE0": 3.62, "HISS": 3.59, "HSE06, relaxed": 2.82}}}, {"charge": "+1", "starting_structures": "5, of which 4 gave electrons to the conduction band", "trapped_electrons": {"of_the_highest_filled_level": "Al with 3 O has 25% (and gains 0.37 e), In with 5 O has 13% (and gains 0.25 e)", "closest_of_those_metals": "Al–In at 3.25 Å, against 3.24 in the perfect film"}, "film's_change": {"furthest_move": "O by 0.58 Å", "move_over_0.5_Å": "1 O", "bonds_broken": "1 In–O"}, "trapped_electrons'_Kohn–Sham_level_eV": {"r²SCAN": -0.63, "HSE06": -1.09, "DD-PBE0": -1.99, "HISS": -1.59, "HSE06, relaxed": -1.03}, "formation_energy_eV": {"r²SCAN": 5.02, "HSE06": 4.92, "DD-PBE0": 5.39, "HISS": 5.62, "HSE06, relaxed": 4.95}, "of_which_the_images'_correction_in_r²SCAN_eV": 0.1}, {"charge": "0", "starting_structures": "29, of which 1 trapped their charge elsewhere in the film and 5 gave electrons to the conduction band", "trapped_electrons": {"of_the_highest_filled_level": "In with 4 O has 20% (and gains 0.64 e), In with 5 O has 15% (and gains 0.52 e)", "closest_of_those_metals": "In–In at 2.82 Å, against 3.31 in the perfect film"}, "film's_change": {"furthest_move": "O by 1.59 Å", "move_over_0.5_Å": "3 O and 1 In", "bonds_broken": "1 In–O", "bonds_made": "1 Al–O"}, "atoms_within_3.5_Å_xyz": "O -0.20 -1.30 -1.16; Al -1.70 -0.55 -0.33; In 1.76 -0.02 -0.73; In 0.60 1.03 1.62; O -2.33 0.99 0.46; O -2.08 -1.81 0.85; O 2.02 -2.15 0.48; O 0.43 -1.14 2.75; O 1.37 0.86 -2.60; O -0.81 2.74 -1.55; O -2.84 -0.91 -1.62; In 0.52 -3.35 -0.45; O 0.31 3.17 1.41", "trapped_electrons'_Kohn–Sham_level_eV": {"r²SCAN": -0.94, "HSE06": -1.52, "DD-PBE0": -2.43, "HISS": -2.05, "HSE06, relaxed": -2.04}, "formation_energy_eV": {"r²SCAN": 4.48, "HSE06": 4.19, "DD-PBE0": 4.27, "HISS": 4.64, "HSE06, relaxed": 4.15}, "a_lower_form_one_hop_away": {"hop": "the vacancy moves", "barrier_in_r²SCAN_eV": 1.18, "formation_energy_eV": {"r²SCAN": 3.43, "HSE06": 3.2, "DD-PBE0": 3.27, "HISS": 3.65, "HSE06, relaxed": 3.19}}}], "level_(+2/0)_from_the_conduction_edge_eV": {"r²SCAN": 0.06, "HSE06": -0.05, "DD-PBE0": -0.46, "HISS": -0.29, "HSE06, relaxed": -0.1}, "that_level_with_the_lower_forms_one_hop_away_eV": {"r²SCAN": 0.31, "HSE06": 0.22, "DD-PBE0": -0.17, "HISS": 0.03, "HSE06, relaxed": 0.18}, "stable_charge_at_the_conduction_edge,_before_any_hop": {"r²SCAN": "+2", "HSE06": "0", "DD-PBE0": "0", "HISS": "0", "HSE06, relaxed": "0"}, "those_methods_agree_on_it": false, "levels_with_every_charge_at_the_chosen_site_eV": {"(+2/+1)": {"r²SCAN": 0.67, "HSE06": 0.62, "DD-PBE0": 0.21, "HISS": 0.41, "HSE06, relaxed": 0.59}, "(+1/0)": {"r²SCAN": -0.55, "HSE06": -0.73, "DD-PBE0": -1.13, "HISS": -0.98, "HSE06, relaxed": -0.79}}, "correlation_energy_U_there,_the_second_electron's_level_less_the_first's_eV": {"r²SCAN": -1.22, "HSE06": -1.35, "DD-PBE0": -1.34, "HISS": -1.39, "HSE06, relaxed": -1.39}, "notes": ["Adding this defect and undoing it lowered the cell by 0.08 eV in r²SCAN, so the search began again from the lower cell, in which the chosen O may have moved, and all values are counted from that.", "At charge 0, a start whose charge was trapped further off, and so doesn't count as this defect's, lay 0.7 eV lower in the search.", "In HSE06, HISS and relaxed HSE06, the other charge is the stable one after that hop."], "note_on_the_runs": "A run of rough relaxations has up to four, with the time of all and the steps of the longest.", "run_times": ["rough r²SCAN relaxations of a search, in our DFT code, 67 runs (149 to 150 atoms): 43 to 1,679 s each on 4 vCPUs (AMD EPYC, Intel Xeon).", "relaxations with a learned potential, and not DFT, 4 runs (149 atoms): 3 to 5 s each on one shared H100.", "r²SCAN relaxation and single point, in our DFT code, 6 runs (149 to 150 atoms): 102 to 493 s each on 8 vCPUs (AMD EPYC, Intel Xeon).", "single points in HSE06, DD-PBE0, HISS, with the search for lower states, in our DFT code, 4 runs (149 to 150 atoms): 33 to 137 s each on one H100.", "HSE06 relaxation and single point, in our DFT code, 4 runs (149 to 150 atoms): 19 to 44 s each on one H100.", "the molecule O₂ in each method, in our DFT code (2 atoms): 44 s on one H200.", "r²SCAN force constants by finite differences, in our DFT code (150 atoms): 137 s on 8 vCPUs (AMD EPYC).", "single points in r²SCAN, HSE06, DD-PBE0, HISS, with the search for lower states, in our DFT code (150 atoms): 96 s on one H100.", "single points in HSE06, with the search for lower states, in our DFT code (150 atoms): 28 s on one H100."]}